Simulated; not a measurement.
{"formula": "Li8TcO6", "space_group": "R-3", "property": "relaxed structure and formation energy", "method": {"name": "r²SCAN", "program": "dft", "known_error": "On oxides and halides in our tests, it missed measured formation enthalpies by 0.07 eV per atom and volumes by 1% on average. Its competing phases and elements may have used any of our builds. Put on one zero, their energies agreed within 0.13 meV per atom in nine of ten, but about one magnetic run in fifty ended in another state."}, "notes": ["A learned potential took the relaxation's first steps, and DFT finished it. No distortion of lower symmetry was looked for, except any that an order of spins or orbitals brings, so the crystal may be unstable against one.", "The hull is built from a list of measured and predicted phases of these elements, in the same method. Most of those were relaxed by a learned potential and then loosely by DFT, which in a few left the potential's cell as it was.", "In our tests the cohesive energies of 22 transition metals missed by 0.4 eV per atom on average, and a compound carries its elements' errors in proportion.", "The density takes Tc's mass number as 98.", "A label such as Li1 counts that element's sites, in the structure's order.", "The formation energy is relative to bcc Li, hcp Tc and O₂ molecules.", "Our list of phases has no other structure of this formula, so none was compared.", "Technetium has no stable isotope, so this crystal is radioactive.", "Its gap is called direct or indirect in the zone of the magnetic cell, which is twice as large as the crystal's primitive cell and folds its bands.", "r²SCAN can choose the wrong magnetic order, or give one to a crystal that really has none."], "caution": "Some of these results are doubtful; see the notes after them.", "values": {"formation_energy_eV_per_atom": -1.996, "energy_above_hull_meV_per_atom": 0, "cohesive_energy_eV_per_atom": 4.39, "band_gap_eV": 2.15, "gap_is_direct": false, "least_direct_gap_eV": 2.17, "density_g_per_cm3": 3.29, "volume_Å3_per_atom": 8.39, "magnetic_order": "antiferromagnetic", "kind_of_order_is_decided_in_this_method": true, "net_moment_μB_per_formula_unit": 0.0, "dimensions_of_bonding": 3, "is_polar": false, "nearest_neighbours_Å": {"Li–O": 1.87, "Tc–O": 2.05}, "neighbours": {"Li1": "6 O (3 at 2.12 and 3 at 2.32 Å) [LiO₆ octahedron, angles 82 to 96°]", "Li2": "4 O at 1.87 to 2.02 Å [LiO₄ tetrahedron, angles 98 to 122°]", "Tc": "6 O at 2.05 Å [TcO₆ octahedron]", "O": "6 Li at 1.87 to 2.32 Å and 1 Tc at 2.05 Å"}, "shortest_distances_of_other_pairs_Å": {"Li–Li": 2.3, "Li–Tc": 2.65}, "lowest_mixture_of_other_formulas": [{"formula": "Li2O", "space_group": "Fm-3m", "share_of_atoms": 0.6, "formation_energy_eV_per_atom": -1.982, "structure_is_from": "the Materials Project"}, {"formula": "Li2TcO3", "space_group": "C2/m", "share_of_atoms": 0.4, "formation_energy_eV_per_atom": -2.017, "structure_is_from": "our own calculations"}], "energy_above_that_mixture_meV_per_atom": 0}, "structure": {"cell": {"a": 5.38, "c": 15.055}, "sites": [["Li", "6c", 0, 0, 0.3417], ["Li", "18f", 0.0164, 0.3697, 0.881], ["Tc", "3a", 0, 0, 0], ["O", "18f", 0.0105, 0.3143, 0.0799]], "relaxed_in": "r²SCAN", "before_relaxation": {"source": "a calculated one from the Open Quantum Materials Database", "space_group": "R-3", "cell": {"a": 5.401, "c": 15.101}, "sites": [["Li", "6c", 0, 0, 0.3403], ["Li", "18f", 0.0152, 0.3683, 0.881], ["Tc", "3a", 0, 0, 0], ["O", "18f", 0.0093, 0.3154, 0.0797]]}}, "notes_on_the_results": {"notes": ["Through its 6 O, Li1 shares edges with 9 Li and 3 Tc, and corners with 12 Li (Li–O–Li 120 to 162°). Through its 4 O, Li2 shares edges with 5 Li and 1 Tc, and corners with 10 Li (Li–O–Li 99 to 162°) and 2 Tc. Through its 6 O, Tc shares edges with 12 Li, and corners with 12 Li.", "The relaxed crystal is itself among the listed phases, one from OQMD.", "Without a U, the gap in r²SCAN of a compound with moments on an open d shell can be several times too narrow."]}, "run_times": {"relaxation_and_ground_state": ["The learned potential PET-MAD, first guess at the structure, which DFT may not use (15 atoms): 7 s on 4 vCPUs (AMD EPYC).", "r²SCAN single point, 4 runs: from 6 s (15 atoms, 4×4×4 k-mesh, light settings) to 10 s (30 atoms, 32 k-points, spin-polarised, light settings) on 4 vCPUs (Intel Xeon), summing to 32 s.", "r²SCAN single point, 5 runs (spin-polarised): from 4 s (15 atoms, 400 k-points) to 31 s (30 atoms, 200 k-points) on 16 vCPUs, summing to 58 s.", "r²SCAN relaxation (15 atoms, 98 k-points, spin-polarised, 6 steps): 8 s on 16 vCPUs (Intel Xeon).", "r²SCAN single point with band energies, 3 runs (30 atoms, 200 k-points, spin-polarised): from 11 s (bands at 15 k-points) to 21 s (bands at 155 k-points) on 16 vCPUs (AMD EPYC), summing to 48 s.", "Together these used 33 vCPU-minutes."]}}